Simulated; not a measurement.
{"formula": "U2O3Br4", "space_group": "C2/m", "property": "refractive index and optical absorption", "method": {"name": "r²SCAN+rVV10 by independent particles, moved to HSE06's gap, without excitons, local fields, phonons or spin–orbit coupling", "program": "dft", "known_error": "We have no test on magnets, and in our tests on 54 other crystals with direct gaps over 1.2 eV, it missed the refractive index measured below the gap by 3% on average."}, "notes": ["Spin–orbit coupling, which is left out, splits a partly filled f shell, and may change the gap and this spectrum markedly.", "The onsets share the error of HSE06's gap. We have no test on such magnets, and in our tests on four magnetic dioxides of actinides HSE06 missed the measured gap by 0.3 eV on average.", "The remaining notes are on the crystal's structure and ground state.", "A partly filled 5f shell has several states in r²SCAN, and a calculation can end in one that is up to 0.1 eV per atom above the lowest, with another gap and another ranking of the magnetic orders.", "The ground state's moments on uranium are the spins alone, without the orbital moments that spin–orbit coupling brings. The real moments on uranium, and their order, may be quite different, or they may vanish.", "r²SCAN puts the filled 5f levels of uranium too high and the empty ones too low, so the real gap may be much wider than r²SCAN's, as it was by 1.5 to 2 eV in our tests of three dioxides.", "With spin–orbit coupling a gap in r²SCAN+rVV10 is usually too narrow, so it needn't be nearer the real one than the gap without.", "r²SCAN+rVV10 can choose the wrong magnetic order, or give one to a crystal that really has none."], "caution": "Some of these results are doubtful; see the notes after them.", "values": {"refractive_index_at_long_wavelengths": 1.96, "electronic_permittivity": 3.83, "refractive_index_at_589_nm": 2.03, "refractive_index_at_589_nm_by_polarisation": {"along b": 1.95, "at 31° from c": 1.96, "at 13° from a": 2.17}, "birefringence_at_long_wavelengths": 0.167, "birefringence_at_589_nm": 0.212, "abbe_number": 17, "onset_of_direct_absorption_at_1_per_μm_eV": 3.56, "onset_above_band_gap_eV": 0.78, "onset_of_direct_absorption_at_10_per_μm_eV": 4.06, "direct_absorption_at_589_nm_per_μm": 0, "efficiency_of_an_ideal_solar_cell_0.5_μm_thick_by_direct_absorption_percent": 1.8}, "structure": {"cell": {"a": 17.37, "b": 4.102, "c": 7.56, "beta": 108.3}, "sites": [["U", "4i", 0.0571, 0, 0.2822], ["O", "2a", 0, 0, 0], ["O", "4i", 0.4456, 0, 0.7091], ["Br", "4i", 0.1035, 0, 0.6832], ["Br", "4i", 0.2052, 0, 0.2488]], "relaxed_in": "r²SCAN+rVV10", "starting_structure": "a calculated one from the Alexandria database"}, "ground_state": {"method": "r²SCAN+rVV10", "program": "dft", "energy_above_hull_meV_per_atom": 35, "magnetic_order": "antiferromagnetic"}, "notes_on_the_results": {"notes": ["Every transition is moved up by 1.46 eV, which makes the least direct gap 2.79 eV, as in HSE06. That is also its band gap.", "The transition across r²SCAN+rVV10's least direct gap is forbidden or nearly so: its Kane energy 2|p|²/m is under 0.01 eV. No transition at that point up to 3.0 eV higher has a mean Kane energy of 1 eV.", "Direct absorption that is under 1 per μm, but can still matter in a thick piece, begins at the least direct gap of 2.79 eV.", "Some polarisation reaches 1 per μm at 3.53 eV, and at 3.71 eV all of them do, a spread of 0.18 eV. The first polarisation lies at 33° from a and the last along b, 88° apart.", "Up to 10 eV, the mean ε₂, smoothed by 0.1 eV, has peaks of 3.0 at 4.6 eV, 3.4 at 5.9 eV and 4.1 at 7.5 eV.", "Sunlight (AM1.5G) offers 3.2 mA/cm² above the band gap of 2.79 eV, of which a film 500 nm thick on a mirror, with no reflection at its front, absorbs 0.8. With only the radiative loss of a perfect absorber with that gap, a film's efficiency would be 1.8%. That is as uncertain as the absorption near the edge.", "The shift exceeds the gap that it corrects, so the strength of the absorption near the edge is uncertain. Where that absorption is strong, the index is uncertain too, even at long wavelengths. In a magnet one shift for all transitions is crude, and those within an ion's own shell, which colour many such crystals, are missing. Local fields would lower the index and the absorption most for light polarised perpendicular to its layers. In our tests on four layered semiconductors, that index less the one within the layers was 0.2 to 0.6 too high, so a large birefringence may be half the real one, and a small one many times too small or of the wrong sign. With uranium, spin–orbit coupling could lower the edge by anything from almost nothing to about 1.2 eV, and no value from this spectrum is corrected for that. If p, d or f levels of uranium form a band edge, spin–orbit coupling mixes them, which can brighten a weak or forbidden transition, though not one that parity forbids, and can shrink the spread between polarisations. r²SCAN+rVV10 misplaces the f levels of uranium, so the transitions from or to them are unreliable.", "The remaining notes are on the crystal's structure and ground state.", "The crystal's relaxation began in space group P-1 with 9 atoms in the primitive cell, and ended within 0.03 Å of the higher symmetry of space group C2/m."]}, "run_times": {"this_property": ["HSE06 single point with band energies, 2 runs (18 atoms, 18 k-points, bands at 7 k-points, spin-polarised): 4.1 to 11 min each on 32 vCPUs (AMD EPYC).", "PBEsol+U single point, 2 runs (18 atoms, 6 k-points, spin-polarised): 10 to 24 s each on 4 vCPUs.", "PBEsol+U search for the lowest filling of the orbitals (18 atoms, 6 k-points, spin-polarised, light settings): 1.7 min on 4 vCPUs (Intel Xeon 6975P-C).", "r²SCAN+rVV10 single point with independent-particle optics, 2 runs (18 atoms, 96 k-points, spin-polarised): 89 s (1 k-point for the optics, 77 empty bands) and 56 min (139 empty bands, k·p interpolation between the k-points) on 16 vCPUs (Intel Xeon).", "Together these used 24 vCPU-hours."]}}